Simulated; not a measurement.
{"formula": "TlCl", "space_group": "Pm-3m", "property": "an insulator's onset of absorption, refractive index and limiting solar efficiency", "method": {"name": "an absorption spectrum, starting from the crystal as relaxed in r²SCAN+rVV10", "program": "dft", "settings": {"gap": "G0W0", "wavelength": 589, "thickness": 500}, "run_in": "r²SCAN+rVV10", "by_quantity": ["optical gap: r²SCAN+rVV10 with independent particles and G₀W₀'s gap, where absorption reaches 1 per μm", "band gap: G₀W₀ from r²SCAN", "birefringence: r²SCAN+rVV10 with independent particles and G₀W₀'s gap, at 589 nm; in size", "birefringence: r²SCAN+rVV10 with independent particles and G₀W₀'s gap, at long wavelengths; in size", "electronic permittivity: r²SCAN+rVV10 with independent particles and G₀W₀'s gap", "refractive index: r²SCAN+rVV10 with independent particles and G₀W₀'s gap, at 589 nm", "refractive index: r²SCAN+rVV10 with independent particles and G₀W₀'s gap, at long wavelengths"], "in_general": "Direct transitions are summed as independent particles, usually on r²SCAN's bands, and all are moved by one shift, to the chosen method's least direct gap. Excitons, local fields, phonons and spin–orbit coupling are left out. Abbe numbers are typically a quarter too high, and absorption near the edge is often only half the measured. The DFT code gives the shifted dielectric function and the gap's transitions, from few k-points, since it interpolates by k·p theory. Our own scripts work out the absorption, indices, Kane energy and a film's limiting efficiency under NREL's ASTM G173 spectrum.", "caveats": ["A shift to G₀W₀'s gap, with no excitons to draw the absorption back down, tends to make the index and its dispersion too low, most where the gap is wide."]}, "notes": ["A shift to G₀W₀'s gap, with no excitons to draw the absorption back down, tends to make the index and its dispersion too low, most where the gap is wide. Our tests of the index and the Abbe number were with HSE06's gap."], "structure": {"cell": {"a": 3.794}, "sites": [["Tl", "1a", 0, 0, 0], ["Cl", "1b", 0.5, 0.5, 0.5]], "relaxed_in": "r²SCAN+rVV10", "starting_structure": "a measured one from the Crystallography Open Database"}, "values": {"photon_energy_at_which_absorption_reaches_1_per_μm_in_eV": 3.65, "height_of_the_onset_of_absorption_above_the_band_gap_in_eV": 0.01, "Kane_energy_of_the_transition_across_the_least_direct_gap_in_eV": 3.2, "spread_of_the_onset_of_absorption_between_polarisations_in_eV": 0, "absorption_coefficient_at_589_nm_in_per_μm": 0, "limiting_solar_efficiency_of_a_film_500_nm_thick_in_%": 0.7, "refractive_index_at_589_nm": 2.25, "refractive_index_at_589_nm_if_that_lies_below_the_direct_gap": 2.25, "long-wave_refractive_index_by_independent_particles": 2.18, "electronic_permittivity_by_independent_particles": 4.74, "birefringence_at_589_nm": 0, "birefringence_at_589_nm_if_that_lies_below_the_direct_gap": 0, "long-wave_birefringence_by_independent_particles": 0, "Abbe_number": 21.2, "band_gap_by_G₀W₀_to_which_the_spectrum_is_moved_in_eV": 3.64}, "notes_on_the_results": {"notes": ["Optical spectrum by independent particles, in the DFT code with r²SCAN+rVV10, without excitons, local fields, phonons or spin–orbit coupling. Every transition is moved up by 1.28 eV, which makes the least direct gap the same as in G₀W₀ from r²SCAN, 3.64 eV. That is also its band gap.", "The transition across r²SCAN+rVV10's least direct gap, at X, is allowed: its Kane energy 2|p|²/m is 3.20 eV, as a mean over polarisations.", "Averaged over polarisations, absorption reaches 1 per μm (10⁴ cm⁻¹) at 3.65 eV, which is 0.01 eV above the band gap of 3.64 eV, and 10 per μm at 4.69 eV. At 589 nm (2.10 eV) there is none.", "Up to 11 eV, the mean ε₂ has a peak of 13 at 6.8 eV.", "With the ions held, the mean permittivity is 4.74 in the static limit, for a long-wave index of 2.18. At 589 nm the refractive index is 2.25. The index rises by 0.0591 from 656 to 486 nm, for an Abbe number of 21.2.", "So wide a gap takes little sunlight: a film 500 nm thick would have a limiting efficiency of 0.7%.", "With Tl, spin–orbit coupling could lower the edge by anything from almost nothing to about 1.2 eV, depending on which states form it, and any change that the coupling has been found to make in this crystal's gap is a guide to how much."]}, "run_times": {"this_calculation": ["G₀W₀@r²SCAN quasiparticle energies with their ground state, 6 runs (2 atoms): from 6 s (4×4×4 k-mesh, 134 bands, 100 eV screening cutoff) to 8.2 min (2×2×2 k-mesh, 1,006 bands, 400 eV screening cutoff) on 4 vCPUs (Intel Xeon), summing to 19 min.", "r²SCAN+rVV10 single point with band energies (2 atoms, 256 k-points, bands at 10 k-points): 12 s on 4 vCPUs (Intel Xeon).", "r²SCAN+rVV10 single point with independent-particle optics, 2 runs (2 atoms, 500 k-points): 2 s (1 k-point for the optics, 5 empty bands) and 5 s (11 empty bands) on 4 vCPUs (Intel Xeon).", "Together these used 77 vCPU-minutes."]}}